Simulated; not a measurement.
{"formula": "C9H9Cl3", "space_group": "P-1", "property": "orbital make-up of the electronic states", "method": {"name": "r²SCAN+rVV10, with Löwdin's projections of the states", "program": "our DFT code", "known_error": "In our tests on 61 crystals, our DFT code and VASP agreed within 0.05 eV on a centre and 1 point on a share nine times in ten, but another choice of orbitals often changes a share by 10 to 60% of itself, and typically moves a centre by 0.1 eV, or by 0.3 for an early metal's d and 0.7 for a metal's p."}, "notes": ["Our DFT code projects the states on free atoms' orbitals, made orthogonal by Löwdin's method, and our own script averages over energy, so counts and shares are approximate.", "A shell's centre is the mean energy of the middle 80% of its filled states, over all its element's atoms, and its marks are the means around their 10% and 90% points. Its count includes its share of the bonds, so a formally empty shell has one too.", "Energies are from the valence-band top, and states are counted down to −12 eV, or −17 for C 2p and Cl 3p. A shell may have gaps between its marks, so its centre is a mean and needn't be a level. Weight in a distant band can pull a mark far out, and the centre too.", "The shares of the highest filled and the lowest empty state are means over any states that are degenerate with them. Those within 0.3 eV can differ, since a flatter band nearby can outweigh that state.", "The remaining notes are on the crystal's structure and ground state.", "In a crystal of molecules, the gap in r²SCAN+rVV10 was typically 35 to 45% narrower than by G₀W₀ in our tests."], "caution": "Some of these results are doubtful; see the notes after them.", "structure": {"cell": {"a": 7.296, "b": 8.668, "c": 8.713, "alpha": 120.04, "beta": 107.97, "gamma": 92.19}, "sites": [["C", "2i", 0.2176, 0.2118, 0.1092], ["C", "2i", 0.2356, 0.3334, 0.312], ["C", "2i", 0.2423, 0.5205, 0.3913], ["C", "2i", 0.2461, 0.2712, 0.4337], ["C", "2i", 0.2561, 0.3813, 0.622], ["C", "2i", 0.2582, 0.6423, 0.5791], ["C", "2i", 0.2606, 0.3016, 0.7402], ["C", "2i", 0.2617, 0.5656, 0.6879], ["C", "2i", 0.2721, 0.8429, 0.6635], ["H", "2i", 0.0922, 0.226, 0.0133], ["H", "2i", 0.1257, 0.1952, 0.6733], ["H", "2i", 0.1468, 0.8823, 0.7059], ["H", "2i", 0.1974, 0.0688, 0.0651], ["H", "2i", 0.2758, 0.8815, 0.5635], ["H", "2i", 0.2732, 0.4053, 0.8839], ["H", "2i", 0.3494, 0.2504, 0.0901], ["H", "2i", 0.3853, 0.2366, 0.7504], ["H", "2i", 0.406, 0.9228, 0.7933], ["Cl", "2i", 0.2286, 0.6017, 0.2422], ["Cl", "2i", 0.246, 0.0414, 0.3502], ["Cl", "2i", 0.2748, 0.7138, 0.921]], "relaxed_in": "r²SCAN+rVV10", "starting_structure": "a measured one from the Crystallography Open Database"}, "values": {"filled_shells": {"C 2p": {"electrons_per_atom": 3.1, "centre_eV": null, "lower_mark_eV": null, "upper_mark_eV": -1.4}, "H 1s": {"electrons_per_atom": 0.7, "centre_eV": -4.93, "lower_mark_eV": -10.3, "upper_mark_eV": -2.8}, "Cl 3p": {"electrons_per_atom": 5.1, "centre_eV": -3.12, "lower_mark_eV": -6.5, "upper_mark_eV": -1.4}}, "shares_within_0.3_eV_of_the_valence_band_top_percent": {"C 2p": 69, "Cl 3p": 25, "H 1s": 6, "the rest": 1}, "shares_within_0.3_eV_of_the_conduction_band_bottom_percent": {"C 2p": 76, "Cl 3p": 7, "H 1s": 6, "the rest": 11}, "shares_of_the_highest_filled_state_percent": {"C 2p": 69, "Cl 3p": 25, "H 1s": 6, "the rest": 1}, "shares_of_the_lowest_empty_state_percent": {"C 2p": 27, "Cl 3p": 27, "H 1s": 5, "the rest": 41}}, "ground_state": {"method": "r²SCAN+rVV10", "program": "our DFT code", "energy_above_hull_meV_per_atom": 119, "magnetic_order": "none"}, "notes_on_the_results": {"notes": ["Part of C 2p lies far down, among the s bands, which pull its lower mark down to −11.3 eV, and can pull its centre too, which comes out at −5.20 eV, so neither is given as a value.", "The rest of the states lies in shells that aren't named, such as most elements' outer s, or in no orbital, as between the atoms. At the lowest empty state it is so large that the named shells are a poor description."]}, "run_times": {"this_property": ["Our DFT code, r²SCAN+rVV10 single point with density of states (42 atoms, 4×4×4 k-mesh, 576-point k-mesh for the density of states): 96 s on 16 vCPUs (AMD EPYC)."]}}